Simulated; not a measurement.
{"formula": "Ag2SnSiS4", "space_group": "Pmn2_1", "property": "elastic stiffness", "method": {"name": "r²SCAN, from the stresses under strains of about 1% with the atoms relaxed, at 0 K", "program": "dft", "known_error": "In our tests of r²SCAN on semiconductors and insulators without moments, the bulk modulus was typically 6% from the measured one (167 crystals), and the shear modulus 4%, mostly too high (57)."}, "notes": ["The constants are the independent ones, in Voigt's notation, with x along a and y in the plane of a and b.", "The first three moduli are a polycrystal's, as Hill's means of Reuss's and Voigt's bounds, and they give the sound speeds and the Debye temperature. The hydrostatic bulk modulus is a single crystal's, in the limit of zero pressure. The minimum conductivity is Cahill's estimate of what vibrations alone would carry in the same solid fully disordered, at high temperature, and isn't the crystal's.", "An elastically stable crystal can still have unstable vibrations.", "The values leave out spin–orbit coupling.", "The remaining notes are on the crystal's structure and ground state.", "r²SCAN puts Cu's and Ag's filled d levels too high, so such a compound's gap is typically 0.6 to 1.1 eV too narrow, and can close."], "caution": "Some of these results are doubtful; see the notes after them.", "values": {"bulk_modulus_GPa": 45.2, "shear_modulus_GPa": 14.1, "young_modulus_GPa": 38.3, "poisson_ratio": 0.36, "elastically_stable": true, "elastic_constants_GPa": {"C11": 120, "C12": 31.2, "C13": 33.7, "C22": 60.9, "C23": 22.5, "C33": 72.9, "C44": 4.5, "C55": 15.7, "C66": 10.8}, "density_g_per_cm3": 4.47, "hydrostatic_bulk_modulus_GPa": 42.8, "bulk_modulus_bounds_GPa": [42.8, 47.6], "shear_modulus_bounds_GPa": [10.9, 17.3], "universal_anisotropy_index": 3.1, "bulk_over_shear_modulus": 3.21, "young_moduli_along_x_y_z_GPa": [96.2, 49.8, 59.9], "linear_compressibilities_along_x_y_z_per_TPa": [2.82, 11.7, 8.79], "longitudinal_sound_speed_km_per_s": 3.78, "transverse_sound_speed_km_per_s": 1.77, "mean_sound_speed_km_per_s": 2.0, "debye_temperature_K": 210, "minimum_lattice_thermal_conductivity_W_per_m_K": 0.51}, "structure": {"cell": {"a": 9.064, "b": 6.502, "c": 6.184}, "sites": [["Ag", "4b", 0.2521, 0.2034, 0], ["Sn", "2a", 0, 0.2665, 0.4628], ["Si", "2a", 0, 0.6645, 1.0016], ["S", "2a", 0, 0.3521, 0.8879], ["S", "2a", 0, 0.6562, 0.3525], ["S", "4b", 0.1954, 0.8149, 0.9045]], "relaxed_in": "r²SCAN", "starting_structure": "a calculated one from the Alexandria database"}, "ground_state": {"method": "r²SCAN", "program": "dft", "energy_above_hull_meV_per_atom": 11, "magnetic_order": "none"}, "notes_on_the_results": {"notes": ["The crystal is so anisotropic that its polycrystal's shear modulus, and what follows from that, is only a rough guide."]}, "run_times": {"this_property": ["r²SCAN relaxation in a fixed cell for the elastic constants, 7 runs (16 atoms, 72 k-points): from 16 s (4 steps) to 35 s (6 steps) on 16 vCPUs (AMD EPYC), summing to 3.3 min."]}}